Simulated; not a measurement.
{"formula": "B4C", "space_group": "R-3m", "property": "point defect", "of": {"defect": "C vacancy", "site": ["C", "3a", 0, 0, 0]}, "method": {"name": "r²SCAN supercell at one k-point, searched from several starting structures in PBEsol, corrected for its size, and set against HSE06's band edges", "program": "VASP 6.6.1, with our DFT code for the band edges and the permittivity, and pydefect 0.10.1 for the correction", "known_error": "This sort of defect wasn't checked systematically, but donors' levels deeper than 0.1 eV were 0.4 eV from measured ones on average, and anion vacancies' 0.6 eV; formation energies were 0.5 eV off for Schottky and Frenkel pairs, nearly all in halides, and a like calculation of neutral oxygen vacancies was 0.8 eV off."}, "notes": ["The remaining notes are on the crystal's structure and ground state.", "A real form can lie above another if it is made at high pressure or temperature. DFT can also misrank two forms, as r²SCAN puts rutile above anatase, and hcp Co above bcc.", "The gap in r²SCAN is typically 20 to 30% too narrow, by our tests."], "caution": "Some of these results are doubtful; see the notes after them.", "values": {"host_band_gap_eV": 2.53, "stable_charges": [0, -1], "transition_levels": [{"charges": "0/-1", "above_valence_band_eV": 1.59, "below_conduction_band_eV": 0.94}], "formation_energy_with_fermi_level_at_valence_band_top_eV": {"0": 0.12, "-1": 1.7, "-2": 4.28}, "formation_energy_with_fermi_level_in_mid_gap_eV": 0.12, "growth_for_these_energies": {"favours_the_defect": "most", "chemical_potentials_from_elements_at_0_K_eV": {"C": 0.0}, "in_equilibrium_with": ["the phases into which the crystal would decompose, in its place", "elemental C"]}, "unpaired_electrons": {"0": 0, "-1": 1}, "capture_of_a_carrier": {"charge_before": -1, "captures": "hole", "zero_phonon_line_eV": 1.59, "relaxation_energy_eV": 0.16, "mean_phonon_energy_meV": 81, "huang_rhys_factor": 2.0, "classical_barrier_to_nonradiative_capture_eV": 3.16, "emission_peak_if_radiative_eV": 1.43, "emission_width_at_300_K_eV": 0.28}}, "structure": {"cell": {"a": 5.632, "c": 12.076}, "sites": [["B", "18h", 0.1079, 0.8921, 0.3861], ["B", "18h", 0.166, 0.834, 0.1404], ["C", "3a", 0, 0, 0], ["C", "6c", 0, 0, 0.1098]], "relaxed_in": "r²SCAN", "starting_structure": "a calculated one from the Alexandria database"}, "ground_state": {"method": "r²SCAN", "program": "our DFT code", "energy_above_hull_meV_per_atom": 78, "magnetic_order": "none"}, "notes_on_the_results": {"notes": ["Charges from +2 to −2 were calculated, in a supercell of 120 atoms whose images lie 10.3 Å apart. There, at one mean-value k-point, away from Γ, VASP relaxed 15 defect structures with PBEsol, and then, with r²SCAN, the best at each charge that the defect held. A relaxation stops, often at its first step in the second functional, once it is predicted to gain under 4 meV more in the first or 8 meV in the second, and that gain is counted. One that runs out of steps may have up to 50 meV left. The size correction (after Kumagai and Oba) uses a static permittivity of 7.9 to 10.4 by axis. Of two sites it is on the one that is lowest at a charge of 0, by 1.71 eV in PBEsol. Its other charges were started only there, and on another site its levels may differ.", "Aligned by the mean electrostatic potential, HSE06's valence-band top lies 0.54 eV below r²SCAN's, and its conduction-band bottom 0.18 eV above r²SCAN's, whose gap is 1.80 eV with the supercell's settings. Unless it is said below, a deep level stays put while those edges move, so its depth changes by that edge's shift.", "At a charge of 0, its 2 nearest C (at first 1.33 Å away) move about 0.25 Å outwards. At a charge of −1, with one unpaired electron and 56% of the atoms' spin on two C, its 2 nearest C (at first 1.33 Å away) move about 0.15 Å outwards.", "At a charge of −2 it or the atoms near it can rearrange, but the best such structure that was found misses being stable by 0.05 eV where it comes nearest: its 2 nearest C (at first 1.33 Å away) move about 0.3 Å inwards.", "These energies put the crystal 36 meV per atom above its competing phases of other formulas, so it is taken as level with them, which narrows the chemical potentials' range or fixes them.", "At a charge of −1 the defect can capture a hole from the valence-band top, which frees 1.59 eV. The atoms then move, by 0.5 amu^½ Å in mass-weighted distance, and give 0.16 eV to phonons, so the emission peaks at 1.43 eV. Of that relaxation, 0.02 eV is the correction for the cell's size, mostly for the ions' polarisation beyond it. The motion and its forces are only those within the cell. By the forces that set off that motion, the phonons' mean energy is 81 meV, and so the Huang–Rhys factor is 2.0. That makes the band 0.27 eV wide at half its height in the cold, and 0.28 eV at 300 K. The two states' parabolas cross 3.2 eV up, which is the classical barrier to capture without light. Any error in HSE06's gap passes into these energies. Stiff modes rule the phonons' mean energy, so the Huang–Rhys factor is a lower bound. In our tests in GaN, this method's emission peaks were 0.15 to 0.9 eV too low.", "With the Fermi level less than 0.83 eV below the conduction-band bottom its energy is below zero, so it would form until it had pushed the Fermi level back.", "HSE06 often makes so wide a gap too narrow, by a few tenths of an eV or, in the widest, by over 2 eV, so levels may lie further from one edge or both than is given, and one just inside the true gap may be missed. The edges' error also passes into the formation energies of charged states, and of those with a shallow or localised carrier.", "The remaining notes are on the crystal's structure and ground state.", "The crystal lies 78 meV per atom above another structure of this formula, one from the Materials Project in space group Cm."]}, "run_times": {"this_property": ["Our DFT code, r²SCAN single point (15 atoms, 80 k-points): 3 s on 4 vCPUs (AMD EPYC).", "Our DFT code, HSE06 single point with band energies (15 atoms, 80 k-points, bands at 5 k-points): 31 s on 16 vCPUs (AMD EPYC).", "Our DFT code, r²SCAN single point with band energies (15 atoms, 175 k-points, bands at 4 k-points): 7 s on 4 vCPUs (AMD EPYC).", "Our DFT code, r²SCAN DFPT Γ-point phonons, permittivity and Born charges with their ground state (15 atoms, 175 k-points, further k-points of its own for the field's response): 18 s on 16 vCPUs (AMD EPYC).", "pydefect, finite-size charge corrections, 14 runs: 2 to 4 s each on 4 vCPUs (Intel Xeon), summing to 31 s.", "Its runs, timed or not, include those on the perfect crystal, and any on an element, but not those behind its hull of competing phases."]}}